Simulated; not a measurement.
{"formula": "CaSn(BO3)2", "space_group": "R-3", "property": "surface energy and band edges", "of": {"face": "(0 0 0 1)", "termination": "half a plane of Ca, with BO3 at 1.48 Å beneath it as cut"}, "method": {"name": "r²SCAN on a slab, with HSE06 for the band edges that are marked so", "program": "dft", "known_error": "In our tests on ten faces, ionisation energies were on average 0.4 eV off in HSE06 and 0.8 in r²SCAN, and up to 1.1 and 1.7 too low (MgO), and seven faces' affinities 0.3 and 0.4 eV off on average, and up to 0.9 and 1.2; the surface energy is untested."}, "notes": ["The band edges are the crystal's own, and leave out the face's states in the gap.", "The cut leaves half of one plane on each side, and a face that ends in a whole plane can have very different values.", "The cut breaks 14.6 Ca–O (2.37 Å) bonds per nm², for the two new faces together.", "The slab is bare and stoichiometric. A learned potential (PET-OMat) chose its cut and starting positions, from which r²SCAN relaxed it, with its middle held. A reconstruction may have been missed.", "The values leave out spin–orbit coupling.", "The remaining notes are on the crystal's structure and ground state.", "The gap in r²SCAN is typically 20 to 30% too narrow, by our tests."], "caution": "Some of these results are doubtful; see the notes after them.", "structure": {"cell": {"a": 4.868, "c": 16.104}, "sites": [["Ca", "3a", 0, 0, 0], ["Sn", "3b", 0, 0, 0.5], ["B", "6c", 0, 0, 0.2396], ["O", "18f", 0.0292, 0.7331, 0.2419]], "relaxed_in": "r²SCAN", "starting_structure": "a measured one from the Crystallography Open Database", "slab": {"atoms": 80, "thickness_A": 21.5, "surface_cell": {"a": 4.87, "b": 8.43, "gamma": 90.0}}}, "values": {"surface_energy_J_per_m2": 1.16, "ionisation_energy_eV": 5.03, "electron_affinity_eV": 0.3, "ionisation_energy_hse06_eV": 5.85, "electron_affinity_hse06_eV": -0.03, "gap_at_face_eV": 3.73, "filled_surface_states_above_valence_top_eV": 0.52, "empty_surface_states_below_conduction_bottom_eV": 0.48, "tensile_surface_stress_averaged_over_directions_N_per_m": -2.1, "outer_atoms_move_out_from_slab_middle_A": {"Ca": -0.57}}, "ground_state": {"method": "r²SCAN", "program": "dft", "energy_above_hull_meV_per_atom": 0, "magnetic_order": "none"}, "notes_on_the_results": {"notes": ["The lowest of the face's empty states lies only 0.78 eV under the vacuum level, and so may reach well outside the face."]}, "run_times": {"this_property": ["The learned potential PET-OMat, first guess at the structure, which DFT may not use (10 atoms): 20 s on 4 vCPUs (AMD EPYC).", "The learned potential PET-OMat, screening and relaxations of candidate slabs, 3 runs (at most 128 atoms): from 67 s (1 face) to 10 min (14 faces) on 16 vCPUs, summing to 13 min.", "r²SCAN relaxation in a fixed cell (30 atoms, 12 k-points, cell with vacuum, 7 steps): 27 s on 4 vCPUs (Intel Xeon 6975P-C).", "r²SCAN single point, 3 runs: from 10 s (10 atoms, 140 k-points) to 20 s (30 atoms, 20 k-points, cell with vacuum) on 4 vCPUs (Intel Xeon), summing to 40 s.", "r²SCAN relaxation in a fixed cell, 5 runs (cell with vacuum): from 36 s (60 atoms, 12 k-points, 6 steps) to 48 s (60 atoms, 8 k-points, 5 steps) on 16 vCPUs (Intel Xeon), summing to 3.4 min.", "r²SCAN single point, 7 runs: from 4 s (20 atoms, 75 k-points) to 67 s (80 atoms, 15 k-points, cell with vacuum) on 16 vCPUs, summing to 3.2 min.", "r²SCAN single point, 2 runs (6 k-points, cell with vacuum): 28 s (30 atoms) and 53 s (40 atoms) on 4 vCPUs (Intel Xeon).", "r²SCAN single point with band energies, 3 runs (bands at 29 k-points, cell with vacuum): from 99 s (60 atoms, 15 k-points) to 2.6 min (80 atoms, 15 k-points) on 16 vCPUs (Intel Xeon), summing to 6.2 min.", "r²SCAN single point with band energies, 2 runs (10 atoms, bands at 1 k-point): 10 s (81 k-points) and 11 s (4×4×4 k-mesh) on 4 vCPUs (Intel Xeon).", "HSE06 single point (10 atoms, 4×4×4 k-mesh): 6 s on 16 vCPUs (AMD EPYC).", "HSE06 single point, 3 runs (6 k-points, cell with vacuum): from 60 s (30 atoms) to 2.1 min (40 atoms) on 16 vCPUs (Intel Xeon), summing to 4.5 min.", "Together these used 8.3 vCPU-hours.", "These runs were for 3 cuts of its faces together."]}}